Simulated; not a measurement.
{"title": "H• breaking the Si–Si back bond of (*Si)₂SiH₂, on Si₀.₅Ge₀.₅(100)-(2×1), with one H on each dimer atom (after 1 H₂), at site 6", "sort": "a radical's attack on a back bond", "process": "chemical etching, by neutral molecules or atoms in a vacuum, with no ions, light or solvent", "equation": "(*Si)₂SiH₂ + H(g) → (*Si)SiH₃ + *Si•", "notation": "A star marks an atom that is bound to the rest of the solid, a dot a dangling bond, and (g) one molecule or atom in the gas.", "surface": "Si₀.₅Ge₀.₅(100)-(2×1), with one H on each dimer atom. The surface had already been through (*GeH)(*Si)₂SiH + H₂(g) → (*Si)₂SiH₂ + *GeH₂. Each earlier step gave the lowest such product that a search found, whatever its barrier.", "molecules": ["H, hydrogen atom"], "series": [{"series": "A radical breaks one of a surface atom's bonds (the etchant: H; the atom's end groups: H₂; the atom's bonds to the solid: 2; the atom that the radical attacks: the reacting one; the earlier steps: 1 × H₂; the kind of bond: one to the solid)", "what_changes": "the surface and its site, and where an atom has unlike bonds the one that breaks", "here": "Si₀.₅Ge₀.₅(100)-(2×1), with one H on each dimer atom; site 6; (*Si)₂SiH₂; bond to *Si (a back bond)"}, {"series": "A radical breaks one of a surface atom's bonds (the etchant: H; the surface: Si₀.₅Ge₀.₅(100)-(2×1), with one H on each dimer atom; the site: 6; the atom's end groups at first: H; the atom that the radical attacks: the reacting one; the kind of bond: one to the solid; the earlier steps' gas: H₂)", "what_changes": "the number of earlier steps on that atom, and where an atom has unlike bonds the one that breaks", "here": "1, (*Si)₂SiH₂, bond to *Si (a back bond)"}], "method": {"slab": "The slab was cut from the bulk crystal, with 7 atomic layers and an H-capped back. The lowest 2 layers and their H are held. For this record DFT relaxed all but the 32 held atoms of the slab's 82 (Ge₂₈Si₂₈H₂₆), in a periodic cell of 11.07 by 11.07 Å at 90° (1.22 nm²) that is 25 Å high. The cell's sides and the held atoms' places were set beforehand, with our DFT code, another plane-wave PAW code.", "dft": "Plane-wave PAW DFT in VASP 6.6.1, with a cutoff of 500 eV, a 2×2 mesh of k-points shifted from Γ by 0.5 and 0.5 of a step, Gaussian smearing of 0.01 eV and a dipole correction. Each gas is one molecule in a box, at the same cutoff. The PAW datasets are VASP's Ge_GW, H_GW and Si, whose projectors are applied in real space on slabs. Structures were converged on r²SCAN+rVV10's own forces, to 0.03 eV/Å unless a doubt says otherwise, by our optimiser, in which a learned potential only chooses the next point. Each energy is then a single point from a fresh start, with its total moment held at a whole number. Where a closed shell on a slab had orbitals that polarise easily, or a narrow gap, a start with opposed moments was tried too, and a triplet if that won, if the gap was narrow or, in r²SCAN+rVV10, if one atom had filled and empty levels close together. A molecule with a small gap was tried at other total moments. Other methods began from r²SCAN+rVV10's moments, and on a slab kept an open shell's total. The lowest state is given, and that search can miss a lower one. The values in HSE06-D3(BJ), rev-vdW-DF2 and RPBE are such single points on r²SCAN+rVV10's structures, and not those methods' own minima or saddles. RPBE has no dispersion term, so can put a state that dispersion binds, as it does a large adsorbed molecule, far too high. Short launches in RPBE start each run, seed its spins, and print the charges of r²SCAN+rVV10's orbitals, which they then hold still. Their energies and forces, of which VASP can warn, aren't used. HSE06's exact exchange is on VASP's coarser grid (PRECFOCK = Fast), which by an estimate puts about 1% of such cases off by 0.02 to 0.05 eV, or over 10% of a small value.", "search": "Paths were searched with the potential PET-MAD (PET-MAD-S 1.6, learned from r²SCAN without spin), with D3(BJ) added. From 2 choices of reacting atoms it relaxed 80 poses with the bonds half made, tried to climb from 7 of them to saddles, and drove the bonds from 26 other starts, and found 0 paths. The lowest paths, if any, were then tried in DFT. A lower path, or another reaction altogether, may exist. Any barrier between the gas and the path's start wasn't searched for in DFT. Beside those counts, a second search from 28 new starts, with another learned potential, offered DFT no further path. Paths that begin after some other reaction were refused. The lowest product was also sought by a second search, from new starts. Products with no other broken bond were also sought from every side of the bond. The searches for paths gave DFT none of this step. In a further try DFT led the etchant to the bond along 5 open lines, which PET-MAD had helped to choose. On a line, one of the etchant's atoms was held near points 0.2 Å apart while the rest relaxed roughly, and was then let go. Saddles were sought freely from the humps of any line that ended as asked. Of 5 starts, 5 gave the step's new bonds with no other change, and none took the etchant to another atom or bond. The path that is given came from that try.", "clusters": "A value “on a cluster” is the slab's in HSE06-D3(BJ), plus the named method's less HSE06-D3(BJ)'s on H15GeSi5, which is cut from each structure around the reacting atoms, with H on its 11 cut bonds. A gas is its own cluster. Those runs are PySCF's, all-electron and scalar-relativistic (X2C), with density fitting and no counterpoise correction. The functionals are in x2c-TZVPPall with added diffuse functions, and the VV10 and rVV10 terms are evaluated on densities that were converged without them. CCSD(T) is on restricted Hartree–Fock orbitals in x2c-TZVPPall, with a frozen core, and without the empty natural orbitals that MP2 and HSE06 hardly fill. MP2 adds those orbitals and the step to x2c-QZVPPall with diffuse functions, without extrapolating. Whatever the cluster leaves out, such as most of a molecule's binding by dispersion, stays the hybrid's. As a test of the cut, the change from r²SCAN+rVV10 to HSE06-D3(BJ) in the reaction energy differs by 0.04 eV between cluster and slab, or 4% of that value. In six steps of deposition, ωB97M-V's values on a cluster lay a mean 0.07 eV (6%) from its values on the whole slab in our DFT code, mostly binding more, and 0.19 eV (25%) for one adsorption.", "zero_point_terms": "They are harmonic, from the vibrations of 10 atoms at and around the reacting bonds, with all the others held. DFT's are from central differences of 0.03 Å, which soften the turning of an X–H, so that a free H₂'s or HF's reads up to about 200i cm⁻¹. "}, "known_errors": ["For five abstractions of H from silanes and germane by H or Br atoms in the gas, whose measured activation energies are 0.03 to 0.22 eV, r²SCAN+rVV10 and HSE06-D3(BJ) gave no barrier, and CCSD(T) on r²SCAN+rVV10's paths was 67% too low, so all missed our mark. The highest step of one atom's removal didn't predict the measured activation energies of eight whole etches of Si and SiO₂, and missed our mark. Three of those, all by halogens or their atoms, had a stage for which no path to a stable product was found, and the other five were off by 0.8 eV on average (about 80%). These checks, and any counts of repeated searches, are from calculations in our DFT code, another code. The quickest 26 of 28 steps that were searched afresh in both codes had the same sort of outcome, though in one a search found only a part of the path. Their r²SCAN+rVV10 barriers and other energies differed by a mean 0.018 eV (under 2%), and by at most 0.05 eV but for two reaction energies (0.13 and 0.28 eV), whose searches probably found different products. The other 2 weren't compared.", "In a random 44 steps with a whole barrier, a harder search from another seed moved that by a mean 0.04 eV (3%), and lowered no highest saddle by over 0.05 eV, but in two it found only a barrier 0.3 or 0.5 eV (5 or 48%) higher. Of eight with a partial or stray path, it lowered one by 1.05 eV (75% of those barriers' mean). Of 11 with no barrier, it gave a saddle in one. ", "Energies are electronic ones, extrapolated to no smearing, with no zero-point, thermal or entropy terms and no spin–orbit coupling. They hold for this slab and coverage, and the slab's size wasn't varied for this case.", "A surface that earlier steps prepared may not be in its lowest form. "], "doubts": ["Semilocal DFT spreads an unpaired electron too widely, which usually lowers a radical's barriers, and can remove them.", "The alloy is one random arrangement, with each layer half Ge and every dimer Si–Ge, whereas Ge gathers at a real face."], "reacting_bonds": {"mechanism_searched": "The radical binds to the reacting Si atom, and the bond parts. An attack on the bond's other atom is another step.", "site_and_mechanism": "directly", "bonds_to_form": ["Si55–H83"], "bonds_to_break": ["Si55–Si48"]}, "outcome": "No barrier was found along this path. DFT followed it to the reacted state. It starts 0.06 eV below the reactants apart, with the gas's nearest atom 2.6 Å from one of the surface's. The etchant was led in along one line, and was let go 2.0 Å from the atom at which it was aimed. From any point to a later one the energy rose by no more than 0.01 eV. A free etchant may well be drawn to another atom first.", "values": [{"quantity": "barrier from the path's start to its end", "definition": "No saddle was found, in r²SCAN+rVV10. The other methods didn't test that.", "eV": {"r²SCAN+rVV10": 0.0}}, {"quantity": "reaction energy", "definition": "The energy of the path's end less that of the reactants apart. It's negative where the step releases energy. The product is the minimum in which this path ends, and may not be the lowest.", "eV": {"r²SCAN+rVV10": -1.07, "CCSD(T) on a cluster": -1.05, "HSE06-D3(BJ)": -1.02, "rev-vdW-DF2": -1.17, "RPBE": -0.99, "ωB97M-V on a cluster": -1.08}, "agreement": "The slab's 3 methods with dispersion agree on the sign, and span 0.15 eV, or 14% of r²SCAN+rVV10's value. RPBE, without dispersion, has the same sign as r²SCAN+rVV10.", "zero_point_term_to_add_eV": {"r²SCAN+rVV10": 0.19}}], "notes": ["A separate search over sites and conformers found no product of this equation alone that lies more than 0.05 eV below this path's."], "states": {"about": "All of these are r²SCAN+rVV10's, unless a key names another method. An atom's number is its place in the cell, and a bonded neighbour is any atom within about 1.3 times the sum of the covalent radii, which at a saddle can be a mere contact. Energies count from the surface before the step, with any arriving gas far away. Stiff vibrations are the harmonic ones above 1300 cm⁻¹, of the atoms around the reacting bonds alone. An atom's moment is that within its Voronoi cell. A slab's gap and edges are those of the whole thin slab at its k-points, surface states and underside included, so they aren't the material's own. Those points omit Γ, so they can overstate even the slab's gap, and serve only to compare states. The dipole is the whole cell's, and is positive where its positive end is on top. Bader's charges are left out where their basins were doubtful, and on a slab with covalent bonds between like atoms, where their signs can mislead. Hirshfeld's are on another scale, and are usually several times smaller. ", "in_order": [{"state": "the surface before the step", "is": "a minimum", "lengths_Å": {"Si55–Si48": 2.35}, "stiff_vibrations_per_cm": [2082, 2154, 2190], "bonded_neighbours_Å": {"Si48": "Si55 2.35, Si35 2.36, Si40 2.39, Ge56 2.41", "Si55": "H81 1.49, H79 1.49, Si47 2.35, Si48 2.35"}, "hirshfeld_charges_e": {"Si48": 0.01, "Si55": 0.12}, "gap_eV": {"r²SCAN+rVV10": 1.76, "HSE06-D3(BJ)": 2.15}, "band_edges_from_the_vacuum_eV": {"r²SCAN+rVV10": {"highest_filled": -5.07, "lowest_empty": -3.31}, "HSE06-D3(BJ)": {"highest_filled": -5.28, "lowest_empty": -3.13}}, "dipole_e_Å": 0.01}, {"state": "the arriving gas", "is": "an atom of H", "bonded_neighbours_Å": {"H83": "none"}, "hirshfeld_charges_e": {"H83": 0.0}, "moments_muB": {"molecule": 1.0, "H83": 1.0}}, {"state": "the path's start", "is": "no minimum, but the outer end of the line along which the etchant was led", "energy_eV": -0.06, "lengths_Å": {"Si55–H83": 3.27, "Si55–Si48": 2.35}}, {"state": "the path's end", "is": "a minimum", "energy_eV": -1.07, "lengths_Å": {"Si55–H83": 1.49, "Si55–Si48": 3.34}, "stiff_vibrations_per_cm": [2087, 2148, 2182, 2215], "bonded_neighbours_Å": {"Si48": "Si35 2.32, Si40 2.36, Ge56 2.39", "Si55": "H81 1.48, H79 1.49, H83 1.49, Si47 2.36", "H83": "Si55 1.49"}, "hirshfeld_charges_e": {"Si48": 0.03, "Si55": 0.17, "H83": -0.08}, "moments_muB": {"cell": 1.0, "Si48": 0.57}, "gap_eV": {"r²SCAN+rVV10": 0.85, "HSE06-D3(BJ)": 1.17}, "dipole_e_Å": -0.02}]}, "structures": {"about": "Positions in Å of the reacting groups and the atoms that hold them, with the vacuum along +z. The minima and saddles are r²SCAN+rVV10's. The slab is periodic in its plane, so two bonded atoms may be printed a cell apart.", "the path's start": "Si35 2.72 -0.06 12.43; Si40 0.05 2.79 12.55; Si47 -1.33 -1.42 13.93; Si48 1.42 1.32 13.83; Si55 -0.08 0.11 15.19; Ge56 3.25 2.18 15.16; H79 -1.04 1.10 15.77; H81 0.64 -0.53 16.32; H83 -1.90 -0.12 17.89", "the path's end": "Si35 2.75 -0.06 12.40; Si40 0.03 2.78 12.55; Si47 -1.37 -1.42 13.99; Si48 1.49 1.35 13.75; Si55 -0.76 -0.04 15.79; Ge56 3.24 2.15 15.16; H79 -0.87 1.41 15.48; H81 0.55 -0.31 16.43; H83 -1.82 -0.32 16.81"}, "run_times": ["search for the lowest product with the learned potential PET-MAD and D3(BJ), 2 runs (82 to 83 atoms): 132 to 160 s each on 16 vCPUs (AMD EPYC, Intel Xeon).", "relaxations with the learned potential PET-MAD and D3(BJ) (82 atoms): 133 s on 8 vCPUs (AMD EPYC).", "search for the step's paths with the learned potential PET-MAD and D3(BJ), 2 runs (83 atoms): 513 to 1,763 s each on 16 vCPUs (AMD EPYC, Intel Xeon).", "starts for a second search with the learned potential PET-MAD and D3(BJ), 2 runs (83 atoms): 151 to 232 s each on 8 vCPUs (AMD EPYC, Intel Xeon).", "searches for saddles and their ends with a learned potential, and not DFT, 2 runs (83 atoms): 40 to 143 s each on one shared H100.", "single points of a molecule or a capped cluster in HSE06-D3(BJ), ωB97M-V, r²SCAN+rVV10, in a triple-zeta basis, in PySCF, 5 runs (1 to 21 atoms): 7 to 375 s each on 8 vCPUs (AMD EPYC, Intel Xeon).", "CCSD(T) of a molecule or a capped cluster in a triple-zeta basis, with MP2 in a quadruple-zeta one, in PySCF, 2 runs (1 to 17 atoms): 4 to 266 s each on 8 vCPUs (AMD EPYC).", "CCSD(T) of a molecule or a capped cluster in a triple-zeta basis, with MP2 in a quadruple-zeta one, in PySCF, 3 runs (18 to 21 atoms): 422 to 2,775 s each on 16 vCPUs (AMD EPYC).", "search for open lines to the bond with the learned potential PET-MAD and D3(BJ) (83 atoms): 323 s on 16 vCPUs (AMD EPYC).", "first guesses at the step's saddles with the learned potential PET-MAD and D3(BJ) (83 atoms): 179 s on 16 vCPUs (AMD EPYC).", "relaxations with a learned potential, and not DFT (83 atoms): 15 s on one shared H100.", "checks of the proposed structures with the learned potential PET-MAD and D3(BJ) (83 atoms): 19 s on 8 vCPUs (AMD EPYC).", "search for an intact product with the learned potential PET-MAD and D3(BJ) (83 atoms): 302 s on 16 vCPUs (AMD EPYC)."]}